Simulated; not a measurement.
{"formula": "Ag2MnGaSe4", "space_group": "I-4", "property": "phonon spectrum", "method": {"name": "harmonic phonons by finite displacements in r²SCAN+rVV10", "program": "The DFT code for the forces and phonopy 4.13 for the interpolation, with our own scripts for the force constants and sums", "known_error": "In our tests on crystals that r²SCAN makes magnetic metals, the highest optical frequency at Γ, without any longitudinal shift, was typically 4% from the measured one and at worst 19% (12 crystals), but it gave a stable ferromagnet (hcp Co) a large imaginary mode in two programs."}, "notes": ["The force constants are from frozen waves at 4 distinct wavevectors, on a superlattice that is at least 11 Å across. The softest waves were calculated again with more k-points.", "The electrons are smeared by 0.15 eV, which weakens any anomaly that comes from the Fermi surface.", "The sums over the modes are given whether or not the crystal survives to each temperature, and leave out anharmonicity, thermal expansion, the electrons' part and the spins' part.", "The k-points can move a metal's low modes far: in our tests a denser mesh raised one by half in one metal, and made a large imaginary one real in another.", "An instability that the Fermi surface causes between the calculated wavevectors could be missed, as could a weak one to a uniform strain.", "The Debye temperature is that of a Debye spectrum with the same mean frequency, and can lie far from the usual one, which rests on the sound waves.", "The dispersion's lines are in the reciprocal axes of the conventional cell, and run from Γ up to the wave that doubles the primitive cell. A point with * is interpolated, which is least sure for the lowest branches, and can make a real mode imaginary.", "Wavevectors q are in the reciprocal axes of the conventional cell.", "The remaining notes are on the crystal's structure and ground state.", "Without a U, r²SCAN+rVV10 can turn an insulating sulfide or selenide with moments into a metal, as r²SCAN did GaV₄S₈ in our tests, though most such metals had no gap in HSE06 either.", "r²SCAN+rVV10 can give a metal moments that are too large, or that the real one lacks, and can choose the wrong order."], "caution": "The crystal's structure or ground state is in some doubt; see the notes after the results.", "structure": {"cell": {"a": 5.905, "c": 11.278}, "sites": [["Ag", "2a", 0, 0, 0], ["Ag", "2c", 0, 0.5, 0.25], ["Mn", "2b", 0, 0, 0.5], ["Ga", "2d", 0, 0.5, 0.75], ["Se", "8g", 0.2247, 0.2548, 0.6268]], "relaxed_in": "r²SCAN+rVV10", "starting_structure": "a calculated one from the Alexandria database"}, "values": {"has_imaginary_modes": false, "highest_frequency_cm-1": 245, "optical_frequencies_at_gamma_cm-1": [31, 31, 50, 60, 75, 75, 135, 135, 147, 154, 157, 161, 164, 164, 193, 232, 232, 236, 242, 242, 242], "frequencies_at_zone_boundary_cm-1": {"q = (1/2, 0, 1/2)": [27, 29, 39, 41, 53, 59, 66, 72, 99, 108, 129, 132, 147, 156, 163, 165, 168, 188, 232, 233, 235, 240, 241, 245], "q = (0, 0, 1)": [29, 29, 39, 39, 42, 44, 63, 63, 95, 108, 139, 139, 149, 156, 161, 161, 168, 186, 234, 234, 234, 239, 239, 245], "q = (1/2, 1/2, 0)": [30, 31, 35, 36, 38, 44, 58, 74, 112, 112, 132, 133, 153, 156, 159, 160, 175, 190, 230, 234, 234, 239, 242, 244]}, "dispersion_cm-1": {"(ζ, 0, 0)": {"ζ = 0": [0, 0, 0, 31, 31, 50, 60, 75, 75, 135, 135, 147, 154, 157, 161, 164, 164, 193, 232, 232, 236, 242, 242, 242], "ζ = 1/4*": [20, 24, 31, 39, 47, 54, 60, 72, 74, 127, 131, 143, 150, 158, 160, 165, 167, 191, 233, 233, 235, 240, 242, 243], "ζ = 1/2*": [28, 35, 36, 44, 56, 59, 61, 71, 93, 116, 125, 134, 146, 157, 163, 165, 168, 188, 233, 233, 235, 241, 241, 245], "ζ = 3/4*": [29, 36, 39, 40, 47, 51, 60, 66, 106, 109, 128, 134, 150, 155, 161, 163, 168, 186, 233, 234, 235, 239, 240, 245], "ζ = 1": [29, 29, 39, 39, 42, 44, 63, 63, 95, 108, 139, 139, 149, 156, 161, 161, 168, 186, 234, 234, 234, 239, 239, 245]}, "(ζ, ζ, 0)": {"ζ = 0": [0, 0, 0, 31, 31, 50, 60, 75, 75, 135, 135, 147, 154, 157, 161, 164, 164, 193, 232, 232, 236, 242, 242, 242], "ζ = 1/8*": [13, 16, 31, 34, 36, 52, 60, 73, 75, 130, 133, 146, 154, 156, 160, 165, 167, 192, 232, 233, 235, 241, 242, 243], "ζ = 1/4*": [23, 28, 32, 37, 52, 57, 63, 73, 75, 122, 130, 142, 151, 155, 162, 167, 167, 191, 232, 233, 234, 240, 242, 243], "ζ = 3/8*": [30, 32, 35, 37, 44, 50, 59, 74, 96, 118, 130, 137, 150, 155, 161, 164, 172, 190, 231, 233, 234, 239, 242, 243], "ζ = 1/2": [30, 31, 35, 36, 38, 44, 58, 74, 112, 112, 132, 133, 153, 156, 159, 160, 175, 190, 230, 234, 234, 239, 242, 244]}, "(0, 0, ζ)": {"ζ = 0": [0, 0, 0, 31, 31, 50, 60, 75, 75, 135, 135, 147, 154, 157, 161, 164, 164, 193, 232, 232, 236, 242, 242, 242], "ζ = 1/4*": [12, 12, 25, 32, 32, 50, 59, 73, 73, 136, 136, 145, 154, 154, 163, 164, 164, 192, 232, 232, 237, 242, 242, 242], "ζ = 1/2*": [22, 22, 34, 34, 42, 51, 60, 69, 69, 136, 137, 137, 151, 155, 163, 163, 166, 188, 233, 233, 237, 241, 241, 243], "ζ = 3/4*": [27, 27, 37, 37, 43, 47, 65, 65, 79, 122, 138, 138, 149, 156, 162, 162, 168, 186, 233, 233, 235, 240, 240, 245], "ζ = 1": [29, 29, 39, 39, 42, 44, 63, 63, 95, 108, 139, 139, 149, 156, 161, 161, 168, 186, 234, 234, 234, 239, 239, 245]}}, "density_of_states": {"bin_width_cm-1": 20, "percent_of_modes": [1, 14, 12, 8, 2, 4, 9, 10, 11, 4, 0, 15, 10]}, "mean_frequency_cm-1": 136, "mean_frequency_by_element_cm-1": {"Ag": 81, "Mn": 176, "Ga": 167, "Se": 145}, "debye_temperature_of_the_mean_frequency_K": 260, "widest_gap_cm-1": 37, "branch_groups": [{"branches": 17, "range_cm-1": [0, 175], "kinetic_energy_percent": {"Se": 50, "Ag": 35}}, {"branches": 1, "range_cm-1": [186, 193], "kinetic_energy_percent": {"Se": 91}}, {"branches": 6, "range_cm-1": [230, 245], "kinetic_energy_percent": {"Se": 43, "Mn": 30, "Ga": 28}}], "zero_point_energy_meV_per_atom": 25.2, "vibrational_free_energy_meV_per_atom": {"50 K": 23, "100 K": 17, "200 K": -10, "298 K": -48, "600 K": -208, "1000 K": -479}, "vibrational_entropy_J_per_K_mol_atoms": {"50 K": 8.3, "100 K": 18.1, "200 K": 32.3, "298 K": 41.6, "600 K": 58.6, "1000 K": 71.3}, "isochoric_heat_capacity_J_per_K_mol_atoms": {"50 K": 10.5, "100 K": 17.8, "200 K": 22.6, "298 K": 23.8, "600 K": 24.7, "1000 K": 24.8}, "isochoric_specific_heat_at_298_K_J_per_g_K": 0.291, "mean_on_site_force_constant_N_per_m": {"Ag": 59, "Mn": 121, "Ga": 141, "Se": 119}, "rms_displacement_along_one_axis_at_298_K_Å": {"Ag": 0.182, "Mn": 0.139, "Ga": 0.136, "Se": 0.142}, "rms_displacement_along_one_axis_at_0_K_Å": {"Ag": 0.054, "Mn": 0.052, "Ga": 0.048, "Se": 0.048}, "rms_displacement_by_axis_at_298_K_Å": {"Ag": {"c": 0.196, "perpendicular to c": 0.174}, "Mn": {"c": 0.138, "perpendicular to c": 0.14}, "Ga": {"c": 0.139, "perpendicular to c": 0.134}, "Se": {"c": 0.148, "perpendicular to c": 0.139}}}, "ground_state": {"method": "r²SCAN+rVV10", "program": "dft", "energy_above_hull_meV_per_atom": 54, "magnetic_order": "ferromagnetic"}, "notes_on_the_results": {"notes": ["The zone's boundary is listed only where a wave doubles the cell. The softest mode there has 43% of its kinetic energy on Ag and 41% on Se.", "The forces are those of its calculated ferromagnetic order at 0 K.", "The remaining notes are on the crystal's structure and ground state.", "The Mn ions lie on a symmetry axis and, by a rough count from the net moment, may have their d level partly filled. Uniform strains that split it led to no clearly lower state, but no run started from a Jahn–Teller distortion that alternates from ion to ion. So r²SCAN+rVV10 could have missed a gap that needs such a distortion, or an order of the orbitals or charges."]}, "run_times": {"this_property": ["r²SCAN+rVV10 single point, 85 runs (spin-polarised): from 27 s (8 atoms, 576 k-points) to 4.3 min (16 atoms, 512 k-points) on 16 vCPUs, summing to 3.3 h.", "phonopy, phonon spectrum and thermal properties from given force constants (8 atoms): 2 s on 4 vCPUs (AMD EPYC).", "phonopy, phonon density of states from given force constants (8 atoms): 2 s on 4 vCPUs (AMD EPYC).", "phonopy, phonon dispersion from given force constants (8 atoms): 2 s on 4 vCPUs (AMD EPYC).", "Together these used 52 vCPU-hours."]}}